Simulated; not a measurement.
{"formula": "K2Mo2O7", "space_group": "P-1", "property": "lattice thermal conductivity", "of": {"temperature_K": 600}, "method": {"name": "the phonons' Boltzmann equation with three-phonon, four-phonon and isotope scattering, and wave-like tunnelling between branches, on forces from r²SCAN", "program": "The DFT code, phono3py 4.13 and FourPhonon 1.3, with our own scripts for the force constants", "known_error": "In our tests near 300 K, some in PBEsol, crystals that were too anharmonic for this method or had imaginary modes came out at 0.3 to 4 times the measured value."}, "notes": ["An element's sites are numbered in the order in which the structure lists them.", "Wavevectors q are in the reciprocal axes of the conventional cell.", "The remaining notes are on the crystal's structure and ground state.", "In a wide-gap oxide of Ti, V, Nb, Ta, Mo or W, the gap in r²SCAN is typically 0 to 15% below the measured edge of absorption, by our tests."], "caution": "Some of these results are doubtful; see the notes after them.", "values": {"conductivity_W_per_m_K": null}, "structure": {"cell": {"a": 6.979, "b": 7.244, "c": 7.56, "alpha": 82.08, "beta": 68.34, "gamma": 85.66}, "sites": [["K", "2i", 0.1943, 0.3374, 0.3445], ["K", "2i", 0.2612, 0.8805, 0.0641], ["Mo", "2i", 0.2531, 0.4121, 0.8074], ["Mo", "2i", 0.3269, 0.8497, 0.5535], ["O", "2i", 0.0109, 0.5901, 0.1492], ["O", "2i", 0.1183, 0.9608, 0.7107], ["O", "2i", 0.2136, 0.708, 0.4531], ["O", "2i", 0.3232, 0.2703, 0.9814], ["O", "2i", 0.3511, 0.6494, 0.7665], ["O", "2i", 0.3789, 0.3142, 0.593], ["O", "2i", 0.4431, 0.0312, 0.3579]], "relaxed_in": "r²SCAN", "starting_structure": "a measured one from the Crystallography Open Database"}, "ground_state": {"method": "r²SCAN", "program": "dft", "energy_above_hull_meV_per_atom": 0, "magnetic_order": "none"}, "notes_on_the_results": {"notes": ["The conductivity isn't settled, since at 600 K the calculated widths of its phonons are on average 12.7% of their frequencies, and we trust this perturbation theory only up to 8%. Without four-phonon scattering, whose calculated rates are unsure once they are so high, the mean width would be 7.4%. The fitted force constants give no imaginary phonon.", "The solution itself came to 0.77 W/(m K), as a mean over directions. That and the figures below may be far off, and count as no values. In our tests, crystals that were too anharmonic mostly came out at 0.4 to 0.9 times their measured conductivities, but CuI at 4 times. The force constants were fitted to the forces in 142 randomly displaced supercells, with Born charges found by perturbation theory with r²SCAN.", "By direction, the solution came to 0.65 W/(m K) along a, 0.88 along b and 0.68 along c, and its principal values are 0.58, 0.83 and 0.89. The lowest lies 30° from a.", "The heat capacity is 2.38 MJ/(m³ K). In displacements as large as classical thermal motion's, the cubic forces are 22% of the harmonic ones. The strongest bonds set that figure, which says little of a loosely held atom. Over all the modes, most of which carry little heat, the phonons' widths are on average 12.7% of their frequencies, and would be 7.4% without four-phonon scattering. Four-phonon collisions make 36% of the scattering of those that carry the heat.", "Half of the heat is carried by phonons below 46 cm⁻¹, and nine tenths below 744, in a spectrum that reaches 960 and whose widest gap runs from 496 to 668. Half is carried by free paths of over 1.6 nm, in modes that hold 1.2% of the heat capacity. Half is carried by phonons that are faster than 1.9 km/s, and half by those that live longer than 0.74 ps. These medians follow whichever modes still carry the heat, so more scattering can raise them.", "By frequency, in steps of 100 cm⁻¹ from zero, the shares of the heat are 66, 9, 3, 5, 1, 0, 2 and 8%, with 5% above 800. By branch, counted from the lowest at each wavevector, the first 6 carry 17, 22, 15, 4, 2 and 1%, and the other 60 together 38%.", "These are the 8 modes with the largest shares of the heat on this mesh of 343 wavevectors, each with its number of equivalent wavevectors, its frequency, speed and lifetime, and their joint share: branch 2 at q = (0, 0, 1/7), ×2, 16 cm⁻¹, 3.0 km/s, 6.3 ps, 2.5%; branch 3 at q = (0, 1/7, 0), ×2, 32 cm⁻¹, 4.7 km/s, 2.4 ps, 2.5%; branch 3 at q = (1/7, 0, 1/7), ×2, 32 cm⁻¹, 3.8 km/s, 3.0 ps, 2.1%; branch 1 at q = (0, 1/7, 0), ×2, 11 cm⁻¹, 1.9 km/s, 9.2 ps, 1.5%; branch 3 at q = (1/7, 0, 0), ×2, 26 cm⁻¹, 3.5 km/s, 2.4 ps, 1.5%; branch 3 at q = (1/7, 1/7, 1/7), ×2, 35 cm⁻¹, 4.0 km/s, 1.9 ps, 1.4%; branch 1 at q = (0, 0, 1/7), ×2, 13 cm⁻¹, 1.9 km/s, 7.5 ps, 1.3%; branch 2 at q = (1/7, 0, 1/7), ×2, 15 cm⁻¹, 1.9 km/s, 7.4 ps, 1.3%. The modes nearest Γ also stand for the longer waves that the mesh misses, so their shares, and those of the lowest frequencies, depend on the mesh. The four-phonon rates are sampled at random, so the lifetime and share of a mode that is scattered mostly that way can be far off.", "It would be 23% higher without four-phonon scattering, the same with one isotope of each element, and the same by relaxation times, which treat every collision as resisting the flow. Tunnelling between modes gives 66% of it, or 0.51 W/(m K), which is left out of the shares of the heat above. Our own correction for the longest sound waves, which phono3py's mesh samples poorly, gives 4% of the conductivity. In grains of 100 nm, whose walls scatter every phonon, it is 0.75 W/(m K), or 97% as much. That includes 0.51 W/(m K) of tunnelling, which was calculated again with the walls' scattering added to the modes' widths. Of the heat in those grains, tunnelling aside, half is carried below 49 cm⁻¹ and nine tenths below 746, and the lowest three branches carry 53%. With tunnelling, the conductivity within such a grain is 0.64 W/(m K) along a, 0.86 along b and 0.67 along c. Tunnelling isn't calculated again for the mean values without four-phonon scattering and with one isotope of each element, but is held at 0.51 W/(m K).", "By the fitted force constants, the lowest optical mode at Γ is 48 cm⁻¹, with 39% of its kinetic energy on K (34% on K1), 37% on O (16% on O2 and 13% on O3) and 23% on Mo (20% on Mo2); and the lowest mode of the waves that double the cell, at q = (1/2, 0, 1/2), is 27 cm⁻¹, with 45% of its kinetic energy on Mo (26% on Mo2 and 19% on Mo1), 37% on O (11% on O1) and 18% on K (17% on K1). Under 40 cm⁻¹ the fit can be off by tens of cm⁻¹, and can hide a weak instability. A mode can be low because its atoms are heavy, so these shares needn't show which atom is held most loosely.", "At 600 K its phonons are strongly damped. Heat then also shifts their frequencies, which is left out, and can change the value by a third or more.", "A separate calculation of its harmonic spectrum, by frozen waves, found no imaginary mode at its own wavevectors."]}, "run_times": {"this_property": ["Drawing of randomly displaced supercells: 3 s on 4 vCPUs (AMD EPYC).", "r²SCAN single point, 144 runs: from 6 s (88 atoms, 2 k-points) to 28 s (66 atoms, 2×2×2 k-mesh) on 16 vCPUs, summing to 32 min.", "r²SCAN single point, 2 runs (66 atoms, 2 k-points): 14 to 17 s each on 4 vCPUs (AMD EPYC).", "r²SCAN DFPT permittivity and Born charges with their ground state (22 atoms, 36 k-points, further k-points of its own for the field's response): 12 s on 16 vCPUs (AMD EPYC).", "phono3py and FourPhonon, phonon Boltzmann transport with three-phonon scattering and randomly sampled four-phonon processes, after a fit of force constants to given forces (22 atoms, 343 three-phonon q-points): 17 min on 16 vCPUs (Intel Xeon).", "Together these used 13 vCPU-hours."]}}